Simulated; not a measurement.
{"formula": "SnTe", "space_group": "Fm-3m", "property": "the bulk modulus, at the volume where the RPA's energy is least", "method": {"name": "the RPA on the bulk modulus, starting from the crystal as relaxed in r²SCAN+rVV10", "program": "our DFT code", "by_quantity": ["bulk modulus: RPA"], "in_general": "Exact exchange plus correlation in the random-phase approximation (RPA), on r²SCAN's orbitals, at five volumes, without vibrations. The ground state's own method gives the curve's shape. Against measurements listed by Goldzak et al. (2022) and Levämäki et al. (2014), it missed on average by 2% for seven simple insulators, 4% for ten nonmagnetic transition metals and 7% for five soft metals. r²SCAN missed by 3, 8 and 6%. VASP gives the exchange and correlation energies, or our DFT code for a soft metal, and in a check the other repeats them. Our own scripts choose the cells, combine and extrapolate the runs, and fit the curve.", "caveats": ["The error is judged from the energies' scatter and their changes with the settings, and from the error of the volume, on which a modulus depends steeply. It leaves out the RPA's own error."]}, "notes": ["Our DFT code calculated the energy by the RPA, with exact exchange, on r²SCAN's orbitals, at 25.95, 28.68, 31.70, 35.03 and 38.72 Å³ per atom.", "The error is judged from the energies' scatter and their changes with the settings, and from the error of the volume, on which a modulus depends steeply. It leaves out the RPA's own error. The calculations went as far as 216 k-points."], "structure": {"cell": {"a": 6.33}, "sites": [["Sn", "4a", 0, 0, 0], ["Te", "4b", 0.5, 0.5, 0.5]], "relaxed_in": "r²SCAN+rVV10", "starting_structure": "a measured one from the Crystallography Open Database"}, "values": {"bulk_modulus_by_the_RPA_in_GPa": 48}, "notes_on_the_results": {"notes": ["Bulk modulus by the RPA: 48 ± 2 GPa, at zero pressure and without vibrations. That is at 31.36 Å³ per atom, where its energy is least.", "From the same cells r²SCAN+rVV10 gives 47 GPa, at its own 31.70 Å³ per atom, and 49 at the RPA's volume. The two methods' own moduli differ by no more than the error, so this doesn't settle which is the larger.", "At those volumes the RPA's energy lies 193, 39, 0, 54 and 177 meV per atom above the lowest of them, and r²SCAN+rVV10's figures are 219, 50, 0, 43 and 158.", "r²SCAN+rVV10's curve is scaled and tilted to fit the RPA's energies, which scatter about it by 0.8 meV per atom. The symmetry is kept, so nothing here tests whether the crystal is stable."], "on_the_method": {"uncertainty_of_the_calculation": {"bulk modulus": "2.0 GPa"}}}, "run_times": {"this_calculation": ["Our DFT code, r²SCAN+rVV10 relaxation in a fixed cell, 5 runs (2 atoms, 9×9×9 k-mesh, 1 step): 5 to 8 s each on 4 vCPUs (Intel Xeon), summing to 30 s.", "Our DFT code, RPA@r²SCAN total energy at reduced cutoffs with its ground state, 7 runs (2 atoms, 200 eV response cutoff): from 3.4 min (5×5×5 k-mesh, 118 empty bands) to 33 min (6×6×6 k-mesh, 130 empty bands) on 16 vCPUs, summing to 1.7 h.", "Our DFT code, RPA@r²SCAN total energy at reduced cutoffs with its ground state, 3 runs (2 atoms, 6×6×6 k-mesh, 200 eV response cutoff): from 13 min (144 empty bands) to 15 min (176 empty bands) on 32 vCPUs, summing to 43 min.", "Our DFT code, r²SCAN single point, 5 runs (2 atoms, 800 eV cutoff): from 9 s (16×16×16 k-mesh) to 14 s (18×18×18 k-mesh) on 4 vCPUs (Intel Xeon), summing to 55 s.", "Our DFT code, RPA@r²SCAN total energy with its ground state, 2 runs (2 atoms, 5×5×5 k-mesh, 400 eV response cutoff): 6.5 min (333 empty bands) and 9.5 min (368 empty bands) on 16 vCPUs (AMD EPYC).", "Our DFT code, RPA@r²SCAN total energy with its ground state, 3 runs (2 atoms, 5×5×5 k-mesh, 400 eV response cutoff): from 6.8 min (497 empty bands) to 13 min (450 empty bands) on 32 vCPUs, summing to 30 min.", "Together these used 70 vCPU-hours."]}}